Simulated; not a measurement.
{"formula": "MnNiCu2", "space_group": "P4/mmm", "property": "magnetic ground state among collinear orders", "method": {"name": "r²SCAN", "program": "dft", "known_error": "On metals of V to Ni other than oxides and halides in our tests, it told rightly whether a magnet has a net moment or is an antiferromagnet in 82 of 96, made strong magnets' net moments 14% too large on average, and gave moments to 13 of 22 that have no magnetic order. Its competing phases and elements may have used any of our builds. Put on one zero, their energies agreed within 0.13 meV per atom in nine of ten, but about one magnetic run in fifty ended in another state."}, "notes": ["The moments are spins alone, and a site's is that within a sphere whose radius is about 0.4 of its atom's shortest bond.", "Moments that are too large can reverse the polarisation's sign, as they do in iron.", "In our tests r²SCAN made most magnetic metals' net moments too large, a few by over half. A weak moment can be several times too large, and even a large one may not be real."], "caution": "Some of these results are doubtful; see the notes after them.", "values": {"magnetic_order": "ferromagnetic", "kind_of_order_is_decided_in_this_method": true, "net_moment_μB_per_formula_unit": 4.77, "magnetisation_T": 1.17, "site_moments_μB": {"Mn": 3.82, "Ni": 0.66, "Cu": 0.12}, "spin_polarisation_at_fermi_level_percent": -3, "list_of_orders": [{"order": "parallel spins", "energy_meV_per_magnetic_atom": 0}, {"order": "spins opposed in none of the Mn–Mn pairs at 3.58 Å and half at 3.72 Å", "energy_meV_per_magnetic_atom": 28}, {"order": "spins opposed in none of the Mn–Mn pairs at 3.58 Å and all at 3.72 Å", "energy_meV_per_magnetic_atom": 33}, {"order": "spins opposed in all of the Mn–Mn pairs at 3.58 Å and none at 3.72 Å", "energy_meV_per_magnetic_atom": 63}]}, "structure": {"cell": {"a": 3.583, "c": 3.701}, "sites": [["Mn", "1a", 0, 0, 0], ["Ni", "1c", 0.5, 0.5, 0], ["Cu", "2e", 0, 0.5, 0.5]], "relaxed_in": "r²SCAN", "starting_structure": "a calculated one from the Alexandria database"}, "ground_state": {"method": "r²SCAN", "program": "dft", "energy_above_hull_meV_per_atom": 58}, "notes_on_the_results": {"notes": ["By their coarse meshes of k-points, the list's energies can be several meV off.", "The polarisation is averaged over about 0.1 eV, and is negative since it favours the minority spin.", "This is the lowest state found from eight collinear starts. The list's distances and energies, per Mn or Ni atom, are from rougher runs with fewer k-points, on the structure relaxed from parallel spins. With the two compared states relaxed and with the full k-points, the best other state of short period (spins opposed in none of the pairs at 3.58 Å and all at 3.72 Å) lies 33 meV per Mn or Ni atom higher. An order that turns over less often, as with two layers up and two down, or unevenly, as with one spin in four, lies closer to parallel spins, at +28 meV per Mn or Ni atom in the rougher runs, but isn't counted as the best other state. The list leaves out further states, from +63 up."]}}